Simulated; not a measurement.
{"formula": "KZn4(BO3)3", "space_group": "P2/c", "property": "relaxed structure and ground state", "method": {"name": "HSEsol", "program": "dft", "in_general": "The crystal is relaxed with density functional theory in a plane-wave PAW code, using HSEsol, a hybrid of PBEsol with a quarter of exact exchange at short range, with spin. DFT starts from a learned potential's guess (PET-MAD or PET-OMat) where that lies near the starting structure, and from the starting structure too where the guess goes far. A few collinear magnetic orders are tried wherever a moment survives, and the relaxation keeps the starting symmetry unless such an order lowers it. All this is at 0 K, for perfectly ordered crystals, without zero-point energy, spin–orbit coupling, a Hubbard U or long-range dispersion forces. Here r²SCAN relaxes each crystal first and searches its magnetic orders. HSEsol then relaxes it again on a coarser k-mesh, and its energy is corrected to the usual mesh by the change that r²SCAN shows between the two. In HSE06, where we tested it, that leaves an error of about 2 meV per atom in an insulator, and up to 20 in a metal. Where both functionals give a crystal no moments and a gap of over 0.15 eV, and r²SCAN shows that the coarser mesh displaces its structure, that is corrected in the same way.", "caveats": ["HSEsol keeps HSE06's screening length, which HSE06's authors chose partly by its agreement with 13 solids' measured band gaps, and this crystal may have been among them."]}, "values": {"volume_Å3_per_atom": 12.57, "density_g_per_cm3": 3.71, "formation_energy_eV_per_atom": -2.103, "band_gap_eV": 4.73, "least_direct_gap_eV": 4.76, "magnetic_order": "none"}, "structure": {"cell": {"a": 6.889, "b": 4.966, "c": 12.519, "beta": 93.47}, "sites": [["K", "2e", 0, 0.1805, 0.25], ["Zn", "4g", 0.2105, 0.339, 0.559], ["Zn", "4g", 0.4882, 0.1484, 0.1237], ["B", "2f", 0.5, 0.6521, 0.25], ["B", "4g", 0.1859, 0.1464, 0.952], ["O", "2f", 0.5, 0.3756, 0.25], ["O", "4g", 0.0336, 0.2403, 0.8919], ["O", "4g", 0.2607, 0.1101, 0.4342], ["O", "4g", 0.2742, 0.2919, 0.0354], ["O", "4g", 0.4093, 0.2101, 0.6668]], "relaxed_in": "HSEsol", "starting_structure": "a measured one from the Crystallography Open Database", "before_relaxation": {"space_group": "P2/c", "cell": {"a": 6.882, "b": 4.994, "c": 12.575, "beta": 92.95}, "sites": [["K", "2e", 0, 0.2044, 0.25], ["Zn", "4g", 0.2083, 0.3351, 0.5602], ["Zn", "4g", 0.4894, 0.1532, 0.1239], ["B", "2f", 0.5, 0.6592, 0.25], ["B", "4g", 0.1901, 0.1554, 0.9513], ["O", "2f", 0.5, 0.3815, 0.25], ["O", "4g", 0.0417, 0.2567, 0.8897], ["O", "4g", 0.2575, 0.1056, 0.4347], ["O", "4g", 0.2755, 0.2961, 0.035], ["O", "4g", 0.4067, 0.204, 0.668]]}}, "measured": ["Measured at an unlisted temperature: a = 6.882 Å, b = 4.994 Å, c = 12.575 Å and β = 92.95° (Chen et al., Solid State Sciences, 2004; COD 1510922). The relaxed volume is 0.9% smaller. In the measured cell, the relaxed fractional coordinates put every atom within 0.12 Å of its measured place. One K atom's 2 nearest B in the measured crystal lie at a mean of 3.32 Å, and in the relaxed one the same atoms lie at a mean of 3.21 Å. Either the calculation or the measurement may be at fault, since published coordinates are often much less sure than the cell."], "notes_on_the_results": {"notes": ["Relaxed KZn₄(BO₃)₃: space group P2/c, 34 atoms in the primitive cell, 12.57 Å³ per atom, 3.71 g/cm³", "Neighbours: K has 12 O (4 at 2.74 to 2.86 and 8 at 3.38 to 3.63 Å) [2 more O at 4.31 Å]. Zn1 and Zn2 have 4 O at 1.89 to 1.98 Å [ZnO₄ tetrahedron, angles 102 to 121°]. B1 and B2 have 3 O at 1.34 to 1.40 Å. O1 has 1 B at 1.37 Å, 2 Zn at 1.94 Å and 2 K at 3.58 Å. O2 has 1 B at 1.34 Å, 1 Zn at 1.89 Å (B–O–Zn 126°) and 2 K at 2.74 and 3.38 Å. O3 has 1 B at 1.40 Å, 2 Zn at 1.93 and 1.98 Å and 1 K at 2.86 Å. O4 has 1 B at 1.38 Å, 2 Zn at 1.91 and 1.92 Å and 1 K at 3.42 Å. O5 has 1 B at 1.37 Å and 2 Zn at 1.95 and 1.97 Å. The shortest Zn–Zn distance is 3.16 Å, K–B 3.21 Å and K–Zn 3.73 Å.", "Formation energy: −2.103 eV per atom, from bcc K (space group Im-3m), hcp Zn (space group P6_3/mmc), α-rhombohedral B (space group R-3m) and O₂ molecules.", "Magnetism: no moments.", "r²SCAN had relaxed the crystal to 12.64 Å³ per atom.", "Band gap (HSEsol): 4.73 eV, indirect, from the zone-boundary point k = (0.5, 0.5, 0) to Γ. The least direct gap is 4.76 eV, at Γ. On this structure r²SCAN's gap is 3.50 eV, and its least direct gap is 3.51 eV. Here k is in the reciprocal axes of the conventional cell."]}, "run_times": {"this_calculation": ["The learned potential PET-MAD, first guess at the structure, which DFT may not use (34 atoms): 19 s on 4 vCPUs (Intel Xeon).", "r²SCAN single point, 3 runs (34 atoms): from 8 s (24 k-points, spin-polarised) to 25 s (96 k-points) on 16 vCPUs, summing to 42 s.", "r²SCAN single point (34 atoms, 8 k-points): 8 s on 4 vCPUs (AMD EPYC).", "r²SCAN relaxation (34 atoms, 24 k-points, 5 steps): 7 s on 16 vCPUs (AMD EPYC).", "HSEsol relaxation (34 atoms, 8 k-points, 8 steps): 4.9 min on 16 vCPUs (AMD EPYC).", "r²SCAN single point with band energies, 2 runs (34 atoms, 24 k-points): 5 s (bands at 20 k-points) and 38 s (bands at 77 k-points) on 16 vCPUs.", "HSEsol single point with band energies (34 atoms, 18 k-points, bands at 1 k-point): 71 s on 16 vCPUs (AMD EPYC).", "Together these used 2.1 vCPU-hours."]}}